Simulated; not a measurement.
{"formula": "Cu3ZrTe4", "space_group": "P-43m", "property": "Bader charges", "method": {"name": "r²SCAN+rVV10, with Bader's analysis of the density", "program": "our DFT code", "known_error": "In our tests on over 100 crystals, our DFT code's and VASP's mean charges of an element differed by 0.01 e in the median, and by about 0.3 e at most, in perchlorates, where our DFT code's match a calculation with all the electrons."}, "notes": ["A Bader charge is not an oxidation state: in a salt it's usually smaller, and in an alloy it also counts how the atoms share the space.", "Our own script averages the atoms' charges, and gives any maximum of the density on a bond between two like atoms of a non-metal or metalloid to those atoms.", "Electrons between the atoms, as in an electride, count as an atom's unless the density has a maximum there.", "The values leave out spin–orbit coupling."], "values": {"mean_charges_e": {"Cu": 0.1, "Zr": 1.65, "Te": -0.49}, "mean_basin_volumes_Å3": {"Cu": 16.7, "Zr": 15.0, "Te": 35.9}}, "structure": {"cell": {"a": 5.933}, "sites": [["Cu", "3c", 0, 0.5, 0.5], ["Zr", "1b", 0.5, 0.5, 0.5], ["Te", "4e", 0.2327, 0.2327, 0.2327]], "relaxed_in": "r²SCAN+rVV10", "starting_structure": "a calculated one from the Alexandria database"}, "ground_state": {"method": "r²SCAN+rVV10", "program": "our DFT code", "energy_above_hull_meV_per_atom": 68, "magnetic_order": "none"}, "run_times": {"this_property": ["Our DFT code, r²SCAN+rVV10 single point with Bader charges (8 atoms, 500 k-points): 27 s on 4 vCPUs (AMD EPYC)."]}}